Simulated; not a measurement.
{"material": "amorphous Sb₂₄Te₇₆", "family": "selector and phase-change alloys", "design": {"base": "Te", "second": "Sb", "second_percent": 24, "third": null, "third_percent": 0, "fourth": null, "fourth_percent": 0}, "nominal_atomic_percent": {"Sb": 24.0, "Te": 76.0}, "method": "A learned potential (a NEP) made 4 melts of about 100 atoms at 1400 K. The DFT code then cooled them on r²SCAN+rVV10's own forces, from 1200 to 300 K at 14 K/ps under 0.3 GPa, at Γ, with large-core PAW datasets, a cutoff of 300 eV, a smearing of 0.15 eV, steps of 12 fs and a loose convergence of the electrons. It then relaxed the atoms and the volume at 0 K, with its usual datasets. The load was chosen to bring six trial glasses near their measured densities when a learned potential cooled them. So fast a quench leaves more disorder than a real glass has, and the composition may really crystallise or unmix. The DFT code calculated the cells in r²SCAN+rVV10 at Γ, without spin. A cell counts as relaxed if no force is over 0.15 eV/Å. A learned potential proposes how the ions follow a strain or a field, and directions in which it slides are pinned. That can leave one cell's modulus a fifth too high. The moduli are Voigt's averages, an upper bound. Neighbours are counted within 0.4 Å of the sum of their covalent radii but not across four-membered rings, and their means are over the atoms. The mean bond length averages each kind of bond's median. The formation energy is from the elements' crystals, in the same build and at the same cutoff but on their own k-meshes, with no correction. The electrons' responses are plain r²SCAN's. ε∞ and the Born charges are by perturbation theory, on a shifted 2×2×2 mesh. The spectrum is the DFT code's, of independent electrons on a 2×2×2 mesh, with the empty bands raised by HSE06's shift. Tauc's line is fitted where α is 100,000 to 400,000 per cm. The index is at 1550 nm, from that spectrum alone. The index leaves out the defects' absorption, below the Tauc gap or under 0.25 eV in r²SCAN. From that cut up to the foot of the range of Tauc's fit, or to 0.2 eV above the cut if that is higher, ε₂ is capped by a curve of Tauc's form, (1 − cut/E)², which is scaled to meet the spectrum there, so that ε₂ falls to zero with no step. That shape is a choice. The index's standard error holds the cut and the cap still. A nearly gapless cell's index can be a fifth from the others'. In plain r²SCAN the mean gap of the cells is 0.68 eV at Γ, but 0.44 eV on the spectrum's mesh, so a gap at Γ can overstate a cell's band gap.", "check_against_measurements": "None of these values has been checked against measurements.", "density_g_per_cm3": {"mean": 5.719, "standard_error": 0.014, "cells": 4}, "youngs_modulus_gpa": null, "refractive_index": {"mean": 4.575, "standard_error": 0.038, "cells": 4}, "static_dielectric_constant": {"mean": 35.903, "standard_error": 0.867, "cells": 4}, "tauc_gap_ev": {"mean": 0.746, "standard_error": 0.016, "cells": 4}, "mean_coordination": {"mean": 2.395, "standard_error": 0.026, "cells": 4}, "mean_bond_length_angstrom": {"mean": 2.847, "standard_error": 0.01, "cells": 4}, "formation_energy_ev_per_atom": {"mean": 0.05, "standard_error": 0.004, "cells": 4}, "reuss_lower_bound_on_youngs_modulus_gpa": null, "neighbours": {"Sb": {"Sb": {"number": 0.083, "median_distance_angstrom": 2.923}, "Te": {"number": 3.052, "median_distance_angstrom": 2.863}}, "Te": {"Sb": {"number": 0.964, "median_distance_angstrom": 2.863}, "Te": {"number": 1.197, "median_distance_angstrom": 2.82}}}, "spectrum": {"note": "Near and below the gap it includes the defect states that so fast a quench leaves. There one cell's transition can dominate, and so coarse a mesh can exaggerate it.", "photon_energy_ev": [0.2, 0.7, 1.2, 1.7, 2.2, 2.7, 3.2, 3.7], "epsilon_2": [0.0, 0.771, 7.647, 16.637, 21.216, 20.767, 17.565, 13.608]}, "each_cells_hse06_gap_between_levels_at_gamma_ev": [0.975, 0.92, 1.075, 0.86], "hse06_shift_of_the_spectrum_ev": 0.303, "each_cells_refractive_index": [4.601, 4.614, 4.46, 4.625], "notes_on_the_results": {"why_null": "Values of youngs_modulus_gpa and reuss_lower_bound_on_youngs_modulus_gpa that aren't known to be sound are left out.", "remarks": ["HSE06's highest filled and lowest empty levels at Γ may be a defect's.", "HSE06's shift is how much further apart it puts the six levels on each side of the gap, on average, than r²SCAN does.", "Tauc's line is fitted to the cells' mean r²SCAN spectrum of independent electrons, raised by HSE06's shift, where α is 100,000 to 400,000 cm⁻¹.", "The cells that have a spectrum have a mean density of 5.719 g/cm³.", "These cells' mean spectrum absorbs at the index's wavelength (α is about 30,000 cm⁻¹, before any cap), so that figure is the real part.", "The index depends on the place and the shape of its cut. With a linear ramp from 0.2 eV below the cut to 0.2 eV above it, in place of the cap, it would be 4.711."]}, "run_times": ["melt and quench on a learned NEP in LAMMPS, and an anneal on PET-MAD-S 1.6, of which only 4 hot melts are used here, 6 runs (100 atoms): 1,044 to 1,622 s each on 4 vCPUs (AMD EPYC).", "r²SCAN+rVV10 dynamics in the DFT code, for one of a quench's four stages, 16 runs (100 atoms): 2,402 to 10,205 s each on 16 vCPUs (AMD EPYC, Intel Xeon).", "r²SCAN+rVV10 relaxation, 4 runs (100 atoms): 96 to 451 s each on 8 vCPUs (AMD EPYC, Intel Xeon).", "r²SCAN+rVV10 elastic constants in the DFT code, with the ions' moves proposed by the learned potential PET-MAD-S 1.6, 4 runs (100 atoms): 241 to 553 s each on 16 vCPUs (AMD EPYC, Intel Xeon).", "r²SCAN optical spectrum and HSE06 levels in the DFT code, 4 runs (100 atoms): 190 to 522 s each on 16 vCPUs (Intel Xeon).", "r²SCAN response to a field in the DFT code, 4 runs (100 atoms): 813 to 1,575 s each on 16 vCPUs (Intel Xeon).", "r²SCAN+rVV10 force constants in the DFT code, along moves proposed by the learned potential PET-MAD-S 1.6, 4 runs (100 atoms): 143 to 424 s each on 16 vCPUs (AMD EPYC, Intel Xeon)."]}